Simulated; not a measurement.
{"formula": "PbHg4F10", "space_group": "I4/m", "property": "spin–orbit splittings at the band edges", "method": {"name": "r²SCAN with spin–orbit coupling", "program": "dft", "known_error": "In our tests on 11 semiconductors with no atom heavier than tellurium, r²SCAN's split-off energies were typically 5% under the measured ones (in Carrier and Wei, arXiv:cond-mat/0403409), while its gaps are usually too narrow, and its spin splittings have had only one test against measurement (Sakano et al., arXiv:1205.3005)."}, "notes": ["The bands, and so the gap, were made self-consistent with spin–orbit coupling, with no atom moved.", "The crystal has an inversion, which with time reversal keeps every level twofold, so no band's spins are split.", "Coordinates of k are in the reciprocal axes of the conventional cell.", "The remaining notes are on the crystal's structure and ground state.", "Without spin–orbit coupling, the gap in r²SCAN of a halide of Tl or Pb is typically about 10% too narrow."], "structure": {"cell": {"a": 8.876, "c": 5.615}, "sites": [["Pb", "2a", 0, 0, 0], ["Hg", "8h", 0.1974, 0.401, 0], ["F", "4d", 0, 0.5, 0.25], ["F", "16i", 0.1017, 0.2058, 0.2561]], "relaxed_in": "r²SCAN", "starting_structure": "a guess, made by putting other elements into another crystal's structure, and relaxing or resizing it with learned potentials"}, "values": {"r²SCAN_gap_without_the_coupling_eV": 2.01, "r²SCAN_gap_with_the_coupling_eV": 2.0, "valence_top_at": "zone-boundary point k = (0.5, 0.5, 0.5)", "conduction_bottom_at": "Γ", "valence_spin_splitting_meV": 0, "valence_spin_splitting_coefficient_α_eV_Å": 0, "conduction_spin_splitting_meV": 0, "conduction_spin_splitting_coefficient_α_eV_Å": 0}, "ground_state": {"method": "r²SCAN", "program": "dft", "energy_above_hull_meV_per_atom": 0, "magnetic_order": "none"}, "notes_on_the_results": {"notes": ["Without the coupling, neither edge is a threefold level that lies clear of the other bands, so no split-off energy is given."]}, "run_times": {"this_property": ["r²SCAN+SOC single point with band energies (15 atoms, 45 k-points, with a search for the band edges over many further k-points): 15 s on 16 vCPUs (Intel Xeon)."]}}